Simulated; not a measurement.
{"formula": "CaFeRuB2", "space_group": "I-4m2", "property": "magnetic moments under pressure", "method": {"name": "r²SCAN, from cells of slightly less and more volume with the shape and atoms relaxed, at 0 K", "program": "dft", "known_error": "In our tests of r²SCAN on three strongly magnetic metals, the net moment's fall with pressure was within 12% of the measured one in two of them, but three times too small in YFe₂, and in 29 crystals whose d ln m/d ln V was 1 or more, another meta-GGA found no magnetic order in half, and typically differed by a factor of two in the rest."}, "notes": ["The remaining notes are on the crystal's structure and ground state.", "r²SCAN puts the magnetic metals Cr, Fe and Co too low in energy beside many of their compounds, so one that has been made can seem unstable, most of all where that element is among its competing phases.", "r²SCAN can give a metal moments that are too large, or that the real one lacks, and can choose the wrong order."], "structure": {"cell": {"a": 3.772, "c": 10.093}, "sites": [["Ca", "2a", 0, 0, 0], ["Fe", "2c", 0, 0.5, 0.25], ["Ru", "2d", 0, 0.5, 0.75], ["B", "4e", 0, 0, 0.3294]], "relaxed_in": "r²SCAN", "starting_structure": "a calculated one from the Alexandria database"}, "values": {"log_moment_slope_with_log_volume": 0.02, "hydrostatic_bulk_modulus_GPa": 82.0}, "ground_state": {"method": "r²SCAN", "program": "dft", "energy_above_hull_meV_per_atom": 58, "magnetic_order": "ferromagnetic"}, "notes_on_the_results": {"notes": ["With 2% less and more volume (steps of 0.02 in ln V), and the shape and atoms relaxed, in the same magnetic order, the pressure changes by +1.72 and −1.56 GPa, which is a bulk modulus of 82.0 GPa. Each 1% of volume changes a by 0.25% and c by 0.50%.", "The integral of the spin density's size, which is 0.52 μB per atom, changes by −0.15% when squeezed and by −0.06% when stretched, so d ln m/d ln V is 0.02. The net moment changes by −0.002 and +0.002 μB per formula unit."]}, "run_times": {"this_property": ["r²SCAN relaxation in a fixed cell, 7 runs (5 atoms, 1,200 k-points, spin-polarised): from 11 s (1 step) to 23 s (3 steps) on 16 vCPUs (Intel Xeon), summing to 2.0 min."]}}